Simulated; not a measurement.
{"formula": "Cs2SrVCl6", "space_group": "Fm-3m", "property": "relaxed structure and formation energy", "method": {"name": "r²SCAN+U+rVV10 (U = 1 eV on V)", "program": "dft", "known_error": "On oxides and halides with a U in our tests, it missed measured formation enthalpies by 0.03 eV per atom and volumes by 2% on average. Its competing phases and elements may have used any of our builds. Put on one zero, their energies agreed within 0.13 meV per atom in nine of ten, but about one magnetic run in fifty ended in another state."}, "notes": ["A learned potential took the relaxation's first steps, and DFT finished it. No distortion of lower symmetry was looked for, except any that an order of spins or orbitals brings, so the crystal may be unstable against one.", "The hull is built from a list of measured and predicted phases of these elements, in the same method. Most of those were relaxed by a learned potential and then loosely by DFT, which in a few left the potential's cell as it was.", "The energies of the metals with a U, and of O₂, F₂ and Cl₂, each have a shift that is fitted to measured formation enthalpies.", "The formation energy is relative to bcc Cs, fcc Sr (ferromagnetic in r²SCAN+rVV10, unlike the real metal; the moments lower that metal by about 8 meV per Sr atom), V's fitted energy and Cl₂'s fitted energy.", "Our list of phases has no other structure of this formula, so none was compared.", "Its gap is called direct or indirect in the zone of the magnetic cell, which is twice as large as the crystal's primitive cell and folds its bands.", "In our tests on five chlorides and bromides, the gap in r²SCAN with a U was up to 1.5 eV too narrow.", "r²SCAN+U+rVV10 can choose the wrong magnetic order, or give one to a crystal that really has none."], "structure": {"cell": {"a": 10.602}, "sites": [["Cs", "8c", 0.25, 0.25, 0.25], ["Sr", "4a", 0, 0, 0], ["V", "4b", 0.5, 0.5, 0.5], ["Cl", "24e", 0.2652, 0, 0]], "relaxed_in": "r²SCAN+U+rVV10 (U = 1 eV on V)", "before_relaxation": {"source": "a calculated one from the Alexandria database", "space_group": "Fm-3m", "cell": {"a": 10.743}, "sites": [["Cs", "8c", 0.25, 0.25, 0.25], ["Sr", "4a", 0, 0, 0], ["V", "4b", 0.5, 0.5, 0.5], ["Cl", "24e", 0.2668, 0, 0]]}}, "values": {"formation_energy_eV_per_atom": -2.29, "energy_above_hull_meV_per_atom": 22, "band_gap_eV": 3.25, "gap_is_direct": true, "least_direct_gap_eV": 3.25, "density_g_per_cm3": 3.44, "volume_Å3_per_atom": 29.79, "magnetic_order": "antiferromagnetic", "kind_of_order_is_decided_in_this_method": true, "net_moment_μB_per_formula_unit": 0.0, "dimensions_of_bonding": 3, "is_polar": false, "nearest_neighbours_Å": {"V–Cl": 2.49, "Sr–Cl": 2.81, "Cs–Cl": 3.75}, "neighbours": {"Cs": "12 Cl at 3.75 Å [CsCl₁₂ cuboctahedron]", "Sr": "6 Cl at 2.81 Å [SrCl₆ octahedron]", "V": "6 Cl at 2.49 Å [VCl₆ octahedron]", "Cl": "1 V at 2.49 Å, 1 Sr at 2.81 Å and 4 Cs at 3.75 Å"}, "lowest_mixture_of_other_formulas": [{"formula": "CsVCl3", "space_group": "P6_3/mmc", "share_of_atoms": 0.5, "formation_energy_eV_per_atom": -1.98, "structure_is_from": "the Materials Project"}, {"formula": "CsSr2Cl5", "space_group": "P2_1/c", "share_of_atoms": 0.4, "formation_energy_eV_per_atom": -2.736, "structure_is_by_analogy": true}, {"formula": "CsCl", "space_group": "Pm-3m", "share_of_atoms": 0.1, "formation_energy_eV_per_atom": -2.285, "structure_is_from": "the Materials Project"}], "energy_above_that_mixture_meV_per_atom": 22}, "notes_on_the_results": {"notes": ["Through its 6 Cl, Sr shares corners with 6 V. Through its 6 Cl, V shares corners with 6 Sr. That count leaves out Cs.", "The spins lie 7.5 Å or more apart and hardly couple, so they would be paramagnetic at all but the lowest temperatures.", "Occupations of the d shells' natural orbitals, out of 1 for each spin, with U = 1 eV on V: V, majority 0.99 × 3, 0.15 × 2 and minority 0.12 × 2, 0.03 × 3."]}, "run_times": {"relaxation_and_ground_state": ["The learned potential PET-OMat, first guess at the structure, which DFT may not use (10 atoms): 6 s on 4 vCPUs (AMD EPYC).", "r²SCAN+U+rVV10 single point, 7 runs (spin-polarised): from 6 s (10 atoms, 3×3×3 k-mesh, light settings) to 21 s (10 atoms, 128 k-points) on 4 vCPUs, summing to 80 s.", "r²SCAN+U+rVV10 single point (20 atoms, 64 k-points, spin-polarised): 13 s on 16 vCPUs (Intel Xeon).", "r²SCAN+U+rVV10 relaxation (10 atoms, 3×3×3 k-mesh, spin-polarised, 5 steps): 12 s on 4 vCPUs (Intel Xeon).", "r²SCAN+U+rVV10 single point (10 atoms, 3×3×3 k-mesh, light settings): 6 s on 4 vCPUs (Intel Xeon).", "r²SCAN+U+rVV10 single point with band energies, 2 runs (20 atoms, 64 k-points, spin-polarised): 16 s (bands at 10 k-points) and 22 s (bands at 29 k-points) on 16 vCPUs (Intel Xeon).", "Together these used 21 vCPU-minutes."]}}